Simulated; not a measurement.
{"formula": "BaCuBi", "space_group": "P6_3/mmc", "property": "phonon-limited electrical resistivity", "method": {"name": "An attempt at harmonic phonons and their coupling to the electrons by linear response in r²SCAN, without spin–orbit coupling, and then at the Boltzmann equation, whose result our own script scales to the converged plasma energy", "program": "dft"}, "notes": ["Spin–orbit coupling is left out, which may matter with Bi.", "The second relaxation and the linear response have no dispersion forces."], "caution": "Some of these results are doubtful; see the notes after them.", "values": {"resistivity_300K_microohm_cm": null}, "structure": {"cell": {"a": 4.691, "c": 9.524}, "sites": [["Ba", "2a", 0, 0, 0], ["Cu", "2c", "1/3", "2/3", 0.25], ["Bi", "2d", "1/3", "2/3", 0.75]], "relaxed_in": "r²SCAN+rVV10", "starting_structure": "a measured one from the Crystallography Open Database"}, "ground_state": {"method": "r²SCAN+rVV10", "program": "dft", "energy_above_hull_meV_per_atom": 62, "magnetic_order": "none"}, "notes_on_the_results": {"notes": ["No value is given. It is a semimetal or a poor metal, with a plasma energy of 0.3 eV in r²SCAN, whose few carriers depend too much on the functional and the mesh.", "The run's numbers follow all the same. They may be far off.", "The DFT code relaxed the crystal again in r²SCAN, where its volume is 2.1% larger. Linear response gave its harmonic phonons and their coupling to the electrons, on a mesh that stands for a supercell 14 Å wide. The electrons' smearing of 0.4 eV, with which the phonons were calculated, can hide a weak charge-density wave. For the sums over the Fermi surface, the phonons and their coupling were interpolated onto a much denser mesh.", "By the Boltzmann equation, phonons give a perfect crystal 118 μΩ cm at 300 K, as the inverse of its mean conductivity. It is 86.1 in the plane of a and b, and 473 along c.", "Carriers, in r²SCAN: a plasma energy of 0.31 eV, 0.03 states per eV per atom at the Fermi level, and a root mean square speed of 0.20 × 10⁶ m/s. The plasma energy is a root mean square over directions. It is 0.356 in the plane of a and b, and 0.182 along c.", "Scattering: λ = 0.03, and λ_tr = 0.04 with each collision counted by how much it turns the current. Half of λ_tr comes from phonons under 8.9 meV. The lifetime, by Drude's formula, is 434 fs.", "In μΩ cm, the resistivity is 1207 λ_tr over the square of the plasma energy in eV, times 0.99 for how fully 300 K excites the phonons, and times 0.22 for the rest: the current favours the states that scatter least, and the bands change within kT of the Fermi level. With only the temperature and the phonons' excitation changed, as in Ziman's formula, it rises by 0.342% per K at 300 K, and falls to 25.7 μΩ cm at 77 K, where that formula errs high. Half of the resistivity at 77 K comes from phonons under 8.8 meV.", "The mean free path, weighted by the current, is 127 nm. A square wire 8 nm wide along a, the best of three directions at right angles, would have 692 μΩ cm, if its walls scatter every electron diffusely. Wires in other directions may differ: in our two tests on cubic metals, they gave up to 7% more in NiAl, and about twice as much in ReO₃.", "By Drude's formula, the resistivity is scaled from the plasma energy on the Fermi surface's mesh to the converged one. The mean free path isn't scaled, and its change with the mesh isn't given. With an eighth of the points on the mesh for the Fermi surface, the resistivity comes out 3% higher, and changes by up to 3% along single directions, and the wire's differs by 1%. The density of states on the mesh for the Fermi surface is 28% above the converged one, so λ is probably about as much too high. The figure that is given for the states at the Fermi level is the converged one, and not the mesh's. The phonons' own mesh wasn't refined. At q = (0.5, 0, 0) and q = (0.5, 0, 0.5) in the reciprocal axes of the cell that is given, where a distortion would double the primitive cell, the phonons are merely interpolated, so an instability there could be missed.", "The remaining notes are on the crystal's structure and ground state.", "The ground state's bands, in r²SCAN+rVV10, touch or overlap only slightly, and that functional can close a real gap.", "Spin–orbit coupling takes the ground state's density of states at the Fermi level from 0.04 to 0.08 per eV per atom."], "on_the_method": {"known_error": "In our tests it gave 0.35 to 1.6 times the measured resistivities of 37 compounds, and typically 0.85 times. Those runs had passed the checks that this one failed."}}, "run_times": {"this_property": ["r²SCAN single point, 2 runs (6 atoms): 3 s (75 k-points) and 8 s (605 k-points) on 4 vCPUs (AMD EPYC).", "r²SCAN relaxation (6 atoms, 256 k-points, 4 steps): 7 s on 4 vCPUs (AMD EPYC).", "r²SCAN DFPT electron–phonon coupling with its ground state, Boltzmann resistivity and Eliashberg equations (6 atoms, 144 k-points, 18-point q-mesh, 3,888-point fine k- and q-mesh): 23 min on 16 vCPUs (AMD EPYC).", "Together these used 6.2 vCPU-hours."]}}